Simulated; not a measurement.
{"formula": "Ce2NiB10", "space_group": "Pbam", "property": "a calculation that gave no result", "of": {"calculation": "small strains"}, "method": {"name": "small strains, for the crystal as relaxed in r²SCAN", "program": "The DFT code for the ground state"}, "notes": ["The remaining notes are on the crystal's structure and ground state.", "r²SCAN leaves the 4f electron of trivalent Ce at the Fermi level, which can make an insulator a metal. A partly filled 4f shell has several states in r²SCAN, and a calculation can end in one that is up to 0.1 eV per atom above the lowest.", "r²SCAN can give a metal moments that are too large, or that the real one lacks, and can choose the wrong order."], "structure": {"cell": {"a": 5.604, "b": 11.15, "c": 4.168}, "sites": [["Ce", "4g", 0.1866, 0.3622, 0], ["Ni", "2b", 0, 0, 0.5], ["B", "4h", 0.031, 0.187, 0.5], ["B", "4h", 0.1266, 0.5407, 0.5], ["B", "4h", 0.1579, 0.6977, 0.5], ["B", "8i", 0.1993, 0.1135, 0.1996]], "relaxed_in": "r²SCAN", "starting_structure": "a measured one from the Crystallography Open Database"}, "ground_state": {"method": "r²SCAN", "program": "dft", "energy_above_hull_meV_per_atom": 0, "magnetic_order": "ferromagnetic"}, "notes_on_the_results": {"notes": ["A strained cell's electrons did not reach self-consistency."]}, "run_times": {"this_calculation": ["r²SCAN relaxation in a fixed cell for the elastic constants, with its SCF unconverged, 7 runs (26 atoms, 1,152 k-points, spin-polarised): 16 to 38 min each on 16 vCPUs (AMD EPYC), summing to 2.8 h.", "r²SCAN relaxation in a fixed cell for the elastic constants (26 atoms, 1,152 k-points, spin-polarised, 6 steps): 37 min on 16 vCPUs (AMD EPYC).", "Together these used 54 vCPU-hours."]}}